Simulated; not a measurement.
{"formula": "Hf4CoZn3", "space_group": "P4/mmm", "property": "magnetic ground state among collinear orders", "method": {"name": "r²SCAN", "program": "dft", "known_error": "On metals of V to Ni other than oxides and halides in our tests, it told rightly whether a magnet has a net moment or is an antiferromagnet in 82 of 96, made strong magnets' net moments 14% too large on average, and gave moments to 13 of 22 that have no magnetic order. Its competing phases and elements may have used any of our builds. Put on one zero, their energies agreed within 0.13 meV per atom in nine of ten, but about one magnetic run in fifty ended in another state."}, "notes": ["The moments are spins alone, and a site's is that within a sphere whose radius is about 0.4 of its atom's shortest bond.", "A label such as Hf2 counts that element's sites, in the structure's order.", "The values with spin–orbit coupling rest on a further run, with no atom moved and the spins started along c. All the others leave it out.", "The polarisation is averaged over about 0.1 eV.", "Moments that are too large can reverse the polarisation's sign, as they do in iron.", "r²SCAN puts the magnetic metals Cr, Fe and Co too low in energy beside many of their compounds, so one that has been made can seem unstable, most of all where that element is among its competing phases.", "In our tests r²SCAN made most magnetic metals' net moments too large, a few by over half. A weak moment can be several times too large, and even a large one may not be real."], "caution": "Some of these results are doubtful; see the notes after them.", "values": {"magnetic_order": "ferromagnetic", "kind_of_order_is_decided_in_this_method": false, "net_moment_μB_per_formula_unit": 1.35, "magnetisation_T": 0.11, "site_moments_μB": {"Hf2": -0.04, "Co": 1.58}, "spin_polarisation_at_fermi_level_percent": 44, "with_spin_orbit": {"sizes_of_spin_moments_μB": {"Co": 1.57}, "net_spin_moment_μB_per_formula_unit": 1.27}, "without_it_on_the_same_k_points": {"sizes_of_spin_moments_μB": {"Co": 1.58}, "net_spin_moment_μB_per_formula_unit": 1.29}, "list_of_orders": [{"order": "parallel spins", "energy_meV_per_magnetic_atom": 0}, {"order": "spins opposed in half of the Co–Co pairs at 3.24 Å, all at 4.58 Å and all at 13.17 Å", "energy_meV_per_magnetic_atom": 1.5}, {"order": "spins opposed in half of the Co–Co pairs at 3.24 Å, all at 4.58 Å and none at 13.17 Å", "energy_meV_per_magnetic_atom": 1.6}, {"order": "spins opposed in none of the Co–Co pairs at 3.24 Å, none at 4.58 Å and all at 13.17 Å", "energy_meV_per_magnetic_atom": 2.5}, {"order": "spins opposed in all of the Co–Co pairs at 3.24 Å, none at 4.58 Å and all at 13.17 Å", "energy_meV_per_magnetic_atom": 12.7}]}, "structure": {"cell": {"a": 3.236, "c": 13.168}, "sites": [["Hf", "2g", 0, 0, 0.118], ["Hf", "2g", 0, 0, 0.3728], ["Co", "1c", 0.5, 0.5, 0], ["Zn", "1d", 0.5, 0.5, 0.5], ["Zn", "2h", 0.5, 0.5, 0.2454]], "relaxed_in": "r²SCAN", "starting_structure": "a calculated one from the Alexandria database"}, "ground_state": {"method": "r²SCAN", "program": "dft", "energy_above_hull_meV_per_atom": 23}, "notes_on_the_results": {"notes": ["By their coarse meshes of k-points, the list's energies can be several meV off.", "The magnetic order is undecided, since the lowest states are too close to rank with confidence. One of them has opposed spins and no net moment, and the values are for another.", "This is the lowest state found from nine collinear starts. The list's distances and energies, per Co, are from rougher runs with fewer k-points, on the structure relaxed from parallel spins. With the two compared states relaxed and with the full k-points, the best other state lies 1.6 meV per Co higher. The list leaves out further states, from +15.2 up."]}}